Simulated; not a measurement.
{"layers_of": "NH3", "formula": "H3N", "series": "Only the coverage changes.", "face": "NiAl(110)", "about": "Part of a network of reactions for the thermal atomic layer deposition of NiAl on itself. The slab was cut from the crystal at rev-vdW-DF2's lattice (a = 2.881 Å), and is 6.2 Å thick, with its lowest 50% of atoms held and Al and Ni outermost. In rev-vdW-DF2 it had the lowest surface energy of 8 endings of 5 low-index faces that aren't polar, each in its smallest cell, at chemical potentials midway between those of the film's equilibria with its two neighbouring solids. In rev-vdW-DF2's tests of this slab with Cl, CO and an adatom, a finer k-mesh than the energies' moved an energy of adsorption by up to 0.02 eV (1.2%), a wider cell (where the site was the same) by 0.01 eV (1.1%), and more held layers by 0.04 eV (2.9%), where the percentages are of those energies' mean size.", "method": "Plane-wave PAW DFT in our DFT code. rev-vdW-DF2 made the structures and vibrations, from starts that learned potentials proposed, and r²SCAN+rVV10, optB88-vdW and RPBE are single points on those structures. optB88-vdW is close kin to rev-vdW-DF2, so their agreement shows little. RPBE has no dispersion, so it binds large fragments too weakly, to the slab and to each other. A star marks what is adsorbed. Energies are electronic, with no zero-point energy unless they say so. PET-MAD ran with D3 dispersion. The slab is Al32Ni32, with its lowest 32 atoms held, in a cell of 0.94 nm² by 22.5 Å, with a dipole correction. Its k-mesh is 2×2 shifted for structures and 3×3 for energies, which are extrapolated from a Gaussian smearing of 0.2 eV. Each energy had a search for lower electronic states. rev-vdW-DF2's also tested for a magnet, and the other methods have spin only where it found one. Each layer is the lowest that was found with every copy whole and touching the slab, and with no atom of the slab over about 1.8 Å from its site. It has to repeat with the cell, so an order that doesn't fit is missed. Copies may not come within bonding distance, of about 1.25 single bonds, except by metal, Si or B atoms, or as bare P. Nothing here tests a layer against breaking up, or against a compound of the film.", "known_errors": ["Against 9 binding energies of H, O and small molecules on Ru, Rh and Ir, derived from measurements, the mean absolute error was 0.33 eV (29% of the mean size) in rev-vdW-DF2, 0.49 (43%) in r²SCAN+rVV10, 0.33 (29%) in optB88-vdW and 0.29 (25%) in RPBE. In rev-vdW-DF2, all of them were too strong. RPBE's error is mostly that of NH₃ and two alkanes, which it binds too weakly or not at all. In rev-vdW-DF2, 7 differences between them of over 0.2 eV (0.61 on average) were 25% off, and 100% had the right sign. So rev-vdW-DF2 missed our pass mark (0.2 eV and 25%, with differences under 50% off and 85% right in sign). Trends between faces are barely tested. No measured case had a halogen, a precursor or a large ligand, or was on Mo or a compound.", "Against the 7 densest layers seen in vacuum on Ru and Rh, the mean absolute error was 0.10 of a layer (17% of the mean size) in rev-vdW-DF2, 0.14 (23%) in r²SCAN+rVV10, 0.10 (17%) in optB88-vdW and 0.08 (14%) in RPBE. Ours end where one more molecule binds by under 30 kT, partly at assumed temperatures, and Cl's and Br's were 56% and 31% too dense in rev-vdW-DF2, though slow sticking may limit the measured ones. Against 2 measured falls of binding with coverage on Ru, the mean absolute error was 0.18 eV (41% of the mean size) in rev-vdW-DF2, 0.15 (34%) in r²SCAN+rVV10, 0.18 (40%) in optB88-vdW and 0.07 (16%) in RPBE. So rev-vdW-DF2 met our pass mark (20% in the layers, and 0.2 eV and 50% in the falls). No measured case was of a large ligand, or on Mo or a compound.", "For 42 random fragments and faces, a search twice as long from another seed differed by 0.010 eV a copy on average over 216 counts (4% of their mean change with coverage), and 0.24 at worst, where no atom of the slab had moved by over 0.8 Å. Where one had, it was 0.037 eV a copy on average over 69 counts (11% of their mean change with coverage), and 0.23 at worst.", "In 54 random cases with no spin in the narrower cells, VASP's r²SCAN+rVV10 gave the changes in a copy's mean energy with coverage within 0.011 eV of this program's on average (2.4% of their mean size), and 0.05 eV at worst."], "search": "At each count the learned potential PET-MAD began 64 to 96 relaxations, of ordered and random arrangements and of changes to the lowest. Another learned potential also ranked the lowest, with short anneals. DFT relaxed up to 4 of each count, and a lower one may exist.", "reaction": "NH3(g) → NH3*", "how_to_read": "A further copy's energy is the mean for those added since the row before. Structures have z from the clean slab's highest atom, and leave out H. Distances between copies leave out H. Only the last listed copy vibrates, with everything else still, and it needn't be a typical one.", "clean_face_in_rev-vdW-DF2": {"sides_Å": [[9.98, 0.0], [-3.33, 9.41]], "repeats_of_its_smallest_cell": 8, "work_function_eV": 4.89, "highest_atoms_Å": "Al 5.82 4.70 -2.10; Al 0.83 4.70 -2.10; Al 4.16 2.35 -2.10; Al 7.48 0.00 -2.10; Al 9.15 2.35 -2.10; Al 2.49 0.00 -2.10; Al 2.49 7.06 -2.10; Al 7.48 7.06 -2.10; Ni 4.99 7.06 -2.13; Ni 0.00 7.06 -2.13; Ni 3.33 4.70 -2.13; Ni 6.65 2.35 -2.13; Ni 8.32 4.70 -2.13; Ni 1.66 2.35 -2.13; Ni 4.99 0.00 -2.13; Ni 9.98 0.00 -2.13; Al 4.16 5.88 0.00; Al -0.83 5.88 0.00; Al 2.49 3.53 0.00; Al 5.82 1.18 0.00; Al 7.48 3.53 0.00; Al 0.83 1.18 0.00; Al 0.83 8.23 0.00; Al 5.82 8.23 0.00; Ni 6.65 5.88 -0.18; Ni 1.66 5.88 -0.18; Ni 4.99 3.53 -0.18; Ni 8.32 1.18 -0.18; Ni 0.00 3.53 -0.18; Ni 3.33 1.18 -0.18; Ni 3.33 8.23 -0.18; Ni -1.66 8.23 -0.18"}, "layers": [{"copies": 1, "per_nm²": 1.1, "each_further_copy_eV": {"rev-vdW-DF2": -0.88, "r²SCAN+rVV10": -0.98, "optB88-vdW": -0.88, "RPBE": -0.48, "range": "0.50 eV, 62% of their mean size (0.10 eV without RPBE)", "signs": "agree"}, "in_rev-vdW-DF2": {"copies_by_their_bonds": {"N to 1 Al": 1}, "bonds_to_the_slab_Å": {"N–Al": "2.09"}, "mean_bader_charge_e": -0.05, "work_function_eV": 3.89, "largest_move_of_a_slab_atom_Å": 0.17, "the_last_copy's_wavenumbers_cm-1": "18i 88 113 297 573 579 1180 1570 1576 3284 3410 3414", "structure_Å": "N 2.46 10.57 2.26"}}, {"copies": 2, "per_nm²": 2.1, "each_further_copy_eV": {"rev-vdW-DF2": -0.72, "r²SCAN+rVV10": -0.81, "optB88-vdW": -0.73, "RPBE": -0.31, "range": "0.50 eV, 78% of their mean size (0.09 eV without RPBE)", "signs": "agree"}, "mean_of_all_copies_eV": {"rev-vdW-DF2": -0.8, "r²SCAN+rVV10": -0.89, "optB88-vdW": -0.81, "RPBE": -0.39}, "in_rev-vdW-DF2": {"copies_by_their_bonds": {"N to 1 Al": 2}, "bonds_to_the_slab_Å": {"N–Al": "2.10"}, "to_the_nearest_other_copy_Å": "5.75", "mean_bader_charge_e": -0.08, "work_function_eV": 3.14, "largest_move_of_a_slab_atom_Å": 0.14, "the_last_copy's_wavenumbers_cm-1": "61 87 116 292 563 574 1148 1561 1571 3273 3405 3413", "structure_Å": "N 5.78 1.18 2.23; N -0.86 5.90 2.23"}}, {"copies": 3, "per_nm²": 3.2, "each_further_copy_eV": {"rev-vdW-DF2": -0.54, "r²SCAN+rVV10": -0.59, "optB88-vdW": -0.55, "RPBE": -0.1, "range": "0.49 eV, 110% of their mean size (0.05 eV without RPBE)", "signs": "agree"}, "mean_of_all_copies_eV": {"rev-vdW-DF2": -0.71, "r²SCAN+rVV10": -0.79, "optB88-vdW": -0.72, "RPBE": -0.3}, "in_rev-vdW-DF2": {"copies_by_their_bonds": {"N to 1 Al": 3}, "bonds_to_the_slab_Å": {"N–Al": "2.10 to 2.11"}, "to_the_nearest_other_copy_Å": "4.97", "mean_bader_charge_e": -0.11, "work_function_eV": 2.68, "largest_move_of_a_slab_atom_Å": 0.12, "the_last_copy's_wavenumbers_cm-1": "53 90 113 286 551 564 1117 1554 1562 3262 3399 3408", "structure_Å": "N 5.81 8.23 2.22; N 0.80 8.26 2.22; N 2.50 3.55 2.22"}}, {"copies": 4, "per_nm²": 4.3, "each_further_copy_eV": {"rev-vdW-DF2": -0.5, "r²SCAN+rVV10": -0.52, "optB88-vdW": -0.5, "RPBE": -0.05, "range": "0.47 eV, 120% of their mean size (0.02 eV without RPBE)", "signs": "agree"}, "mean_of_all_copies_eV": {"rev-vdW-DF2": -0.66, "r²SCAN+rVV10": -0.72, "optB88-vdW": -0.67, "RPBE": -0.23}, "in_rev-vdW-DF2": {"copies_by_their_bonds": {"N to 1 Al": 4}, "bonds_to_the_slab_Å": {"N–Al": "2.11"}, "to_the_nearest_other_copy_Å": "4.96", "mean_bader_charge_e": -0.14, "work_function_eV": 2.35, "largest_move_of_a_slab_atom_Å": 0.1, "the_last_copy's_wavenumbers_cm-1": "69 91 111 282 546 554 1093 1549 1553 3249 3393 3397", "structure_Å": "N 5.81 8.26 2.21; N 0.86 8.24 2.21; N 2.49 3.55 2.21; N 7.51 3.53 2.21"}}, {"copies": 5, "per_nm²": 5.3, "each_further_copy_eV": {"rev-vdW-DF2": -0.02, "r²SCAN+rVV10": 0.0, "optB88-vdW": -0.04, "RPBE": 0.52, "range": "0.56 eV, 386% of their mean size (0.04 eV without RPBE)", "signs": "differ, but only by RPBE's"}, "mean_of_all_copies_eV": {"rev-vdW-DF2": -0.53, "r²SCAN+rVV10": -0.58, "optB88-vdW": -0.54, "RPBE": -0.08}, "in_rev-vdW-DF2": {"copies_by_their_bonds": {"N to 1 Al": 5}, "bonds_to_the_slab_Å": {"N–Al": "2.11 to 2.19"}, "to_the_nearest_other_copy_Å": "3.20 to 4.71", "mean_bader_charge_e": -0.16, "work_function_eV": 2.23, "largest_move_of_a_slab_atom_Å": 0.1, "the_last_copy's_wavenumbers_cm-1": "109 144 209 275 483 492 1055 1512 1578 3176 3321 3336", "structure_Å": "N 4.03 5.96 2.21; N 0.95 1.09 2.22; N 5.48 1.13 2.22; N -0.90 6.22 2.22; N 7.88 3.25 2.21"}}, {"copies": 6, "per_nm²": 6.4, "each_further_copy_eV": {"rev-vdW-DF2": 0.02, "r²SCAN+rVV10": 0.05, "optB88-vdW": 0.0, "RPBE": 0.56, "range": "0.56 eV, 356% of their mean size (0.05 eV without RPBE)", "signs": "too near zero to tell"}, "mean_of_all_copies_eV": {"rev-vdW-DF2": -0.44, "r²SCAN+rVV10": -0.47, "optB88-vdW": -0.45, "RPBE": 0.02}, "in_rev-vdW-DF2": {"copies_by_their_bonds": {"N to 1 Al": 6}, "bonds_to_the_slab_Å": {"N–Al": "2.17 to 2.19"}, "to_the_nearest_other_copy_Å": "3.15 to 3.26", "mean_bader_charge_e": -0.18, "work_function_eV": 2.19, "largest_move_of_a_slab_atom_Å": 0.1, "the_last_copy's_wavenumbers_cm-1": "93 159 181 227 518 522 1089 1521 1560 3186 3311 3360", "structure_Å": "N 0.98 8.49 2.26; N 5.97 8.49 2.26; N -1.23 6.09 2.22; N 7.67 3.13 2.22; N 3.76 6.09 2.22; N 2.68 3.13 2.22"}}], "denser_layers": "With 7 copies PET-MAD's relaxations left no such layer: a copy rose out of contact with the slab (32 starts). DFT didn't try that count. So the last row is where the search ended, and a real layer may saturate before or after it.", "whether_the_methods_agree_on_further_copies": {"margin_eV": 0.05, "on_each_member's_sign": {"agree": 3, "disagree": 0, "too_close_to_tell": 3}, "on_each_pair's_order": {"agree": 13, "disagree": 0, "too_close_to_tell": 2}}, "at_equilibrium": {"about": "Which of these counts, or none, has the lowest free energy under 10 Pa of NH3 as an ideal gas. Every copy is given the last one's harmonic vibrations, or the nearest row's where that copy isn't bound as most are, with modes under 50 cm⁻¹ raised to that. The entropy of their arrangement is left out, so it's rough, and it says nothing of how fast the layer forms, or of whether it reacts instead.", "°C": [200, 300, 400], "copies": {"rev-vdW-DF2": [0, 0, 0], "r²SCAN+rVV10": [0, 0, 0], "optB88-vdW": [0, 0, 0], "RPBE": [0, 0, 0]}, "the_next_lowest_in_rev-vdW-DF2": ["1, at +0.22 eV a cell", "1, at +0.44 eV a cell", "1, at +0.65 eV a cell"]}, "run_times": ["a search for a fragment's layers with the learned potential PET-MAD (96 atoms): 747 s on 16 vCPUs (AMD EPYC).", "anneals by molecular dynamics, and relaxations with a learned potential, and not DFT, 6 runs (68 to 88 atoms): 83 to 101 s each on one shared H100.", "relaxations with a learned potential, and not DFT, 6 runs (68 to 88 atoms): 1 to 2 s each on one shared H100.", "rev-vdW-DF2 relaxation of a slab in our DFT code, 24 runs (64 to 88 atoms): 18 to 116 s each on 16 vCPUs (AMD EPYC).", "rev-vdW-DF2 single point on a slab in our DFT code, with a search for lower electronic states, 8 runs (64 to 88 atoms): 11 to 161 s each on 16 vCPUs (AMD EPYC).", "r²SCAN+rVV10 single point on a slab in our DFT code, with a search for lower electronic states, 7 runs (64 to 88 atoms): 57 to 77 s each on 16 vCPUs (AMD EPYC).", "optB88-vdW single point on a slab in our DFT code, with a search for lower electronic states, 7 runs (64 to 88 atoms): 18 to 39 s each on 16 vCPUs (AMD EPYC).", "RPBE single point on a slab in our DFT code, with a search for lower electronic states, 7 runs (64 to 88 atoms): 17 to 32 s each on 16 vCPUs (AMD EPYC).", "rev-vdW-DF2 force constants of an adsorbate by finite differences in our DFT code, 6 runs (68 to 88 atoms): 181 to 231 s each on 16 vCPUs (AMD EPYC)."]}